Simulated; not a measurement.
{"formula": "MnFeB2", "space_group": "Pmn2_1", "property": "electric field gradients and quadrupole couplings", "method": {"name": "r²SCAN", "program": "dft", "known_error": "In our tests on 74 crystals, none a known magnet or with a U, 83 quadrupole couplings lay typically 10% from the measured ones, but small ones can be far off, and in four salts with nearly degenerate d orbitals Fe's Mössbauer splittings were mostly 1.6 to 3 times too large."}, "notes": ["The gradients are for atoms at rest. Vzz is the tensor's principal value of largest size. A coupling is the size of eQVzz/h, for the isotope's tabulated quadrupole moment Q (Stone, IAEA, INDC(NDS)-0833, 2021). A site's number counts its element's sites in the structure's order.", "The gradients are those of the magnetic state, whose order, uneven filling of the orbitals or slight distortion can give a site a gradient or an asymmetry that the structure's symmetry forbids. Where it makes a site's atoms differ, the largest is given. An NQR line leaves out the hyperfine field of that order, which would split it.", "The remaining notes are on the crystal's structure and ground state.", "r²SCAN puts the magnetic metals Cr, Fe and Co too low in energy beside many of their compounds, so one that has been made can seem unstable, most of all where that element is among its competing phases.", "r²SCAN can give a metal moments that are too large, or that the real one lacks, and can choose the wrong order."], "caution": "Some of these results are doubtful; see the notes after them.", "values": {"sites": {"Mn": {"Vzz_1e21_V_per_m2": 1.76, "asymmetry": 0.52, "isotope": "55Mn", "quadrupole_coupling_size_MHz": 14.1, "highest_NQR_line_MHz": 4.02}, "Fe": {"Vzz_1e21_V_per_m2": 1.16, "asymmetry": 0.75}, "B1": {"Vzz_1e21_V_per_m2": 0.03}, "B2": {"Vzz_1e21_V_per_m2": 0.26, "asymmetry": 0.65, "Vzz_axis": "at 60° to its shortest bond (to B)", "isotope": "11B", "quadrupole_coupling_size_MHz": 0.252, "highest_NQR_line_MHz": 0.135}}}, "structure": {"cell": {"a": 2.935, "b": 5.494, "c": 4.088}, "sites": [["Mn", "2a", 0, 0.0756, 0], ["Fe", "2a", 0, 0.5716, 0.2569], ["B", "2a", 0, 0.2158, 0.495], ["B", "2a", 0, 0.7153, 0.7648]], "relaxed_in": "r²SCAN", "starting_structure": "a calculated one from the Open Quantum Materials Database"}, "ground_state": {"method": "r²SCAN", "program": "dft", "energy_above_hull_meV_per_atom": 22, "magnetic_order": "ferromagnetic"}, "notes_on_the_results": {"notes": ["By Löwdin's projections, B1's p orbital along the axis of Vzz holds 0.96 electrons, and the two across it 0.92 each on average; B2's p orbital along the axis of Vzz holds 0.93 electrons, and the two across it 0.93 each on average. These counts move charge from anions to cations, so they compare only between sites with like neighbours, and to about 0.03 electron. In our tests an imbalance of under 0.2 electron followed the gradient poorly.", "At Mn and Fe, a coarser mesh of k-points may change the gradient by up to a quarter, or by 0.04 × 10²¹ V/m² where it is small.", "At B1 the asymmetry comes out as 0.24, with Vzz along b, and 11B's coupling and highest NQR line as 0.031 and 0.015 MHz. Only Vzz is given as a value, and it shows only that the gradient is near zero, since in a metal so small a one may be mostly the k-mesh's noise.", "The remaining notes are on the crystal's structure and ground state.", "The crystal lies 22 meV per atom above another structure of this formula, one from our own calculations in space group Amm2."]}, "run_times": {"this_property": ["r²SCAN single point with electric field gradients, 2 runs (8 atoms, spin-polarised): 57 s (2,640 k-points) and 1.8 min (5,940 k-points) on 16 vCPUs (AMD EPYC).", "r²SCAN single point (8 atoms, 1,296 k-points, spin-polarised): 34 s on 16 vCPUs (AMD EPYC).", "Together these used 53 vCPU-minutes."]}}